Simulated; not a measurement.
{"formula": "Mg4P6N12Te", "space_group": "I-43m", "property": "Seebeck coefficient against doping and temperature", "of": {"carriers": "electrons"}, "method": {"name": "Boltzmann equation at a constant relaxation time, on r²SCAN's bands with spin–orbit coupling", "program": "The DFT code and BoltzTraP2 26.3.1", "known_error": "In our only tests with gaps over 1 eV in r²SCAN, on three oxides and TiCoSb, whose gaps reach 2.2 eV, it fell short of all 14 measured coefficients, typically by a third."}, "notes": ["BoltzTraP2 interpolated the bands from 37 k-points that symmetry leaves distinct, and misses further points near the edges by about 2 meV.", "Each mass is that of one parabolic band with as many electrons and the same conductivity or Seebeck coefficient.", "While one sign of carrier conducts, the coefficient depends on how the relaxation time changes with energy, and not on its length. The second set of values has scattering in proportion to the density of states, which in doped crystals missed measurements by more, nearly always falling short, and sometimes had the wrong sign.", "Doping only moves the Fermi level in the static crystal's bands, which is crude at 10²¹ per cm³. Phonon drag and polarons are left out, and whether the crystal can be so doped or so heated isn't calculated.", "The remaining notes are on the crystal's structure and ground state.", "The gap in r²SCAN is typically 20 to 30% too narrow, by our tests.", "With spin–orbit coupling a gap in r²SCAN is usually too narrow, so it needn't be nearer the real one than the gap without."], "values": {"net_doping_per_cm3": [1e+18, 1e+19, 1e+20, 1e+21], "seebeck_coefficient_microvolt_per_K": {"300 K": [-407, -225, -114, -41], "600 K": [-557, -364, -197, -87], "900 K": [-649, -452, -268, -129]}, "seebeck_coefficient_with_scattering_by_density_of_states_microvolt_per_K": {"300 K": [-327, -141, -26, 8], "600 K": [-437, -243, -87, -3], "900 K": [-521, -325, -147, -25]}, "conductivity_over_relaxation_time_1e18_per_ohm_m_s": {"300 K": [0.062, 0.61, 5.3, 38], "600 K": [0.052, 0.52, 4.8, 33], "900 K": [0.041, 0.41, 3.9, 27]}, "fermi_level_above_the_conduction_band_bottom_eV": {"300 K": [-0.05, 0.02, 0.12, 0.34], "600 K": [-0.18, -0.06, 0.08, 0.31], "900 K": [-0.35, -0.17, 0.02, 0.26]}, "conductivity_mass_in_electron_masses": {"300 K": [0.46, 0.46, 0.53, 0.74], "600 K": [0.54, 0.54, 0.59, 0.85], "900 K": [0.68, 0.69, 0.73, 1.0]}, "seebeck_mass_in_electron_masses": {"300 K": [0.51, 0.55, 0.91, 1.4], "600 K": [0.82, 0.84, 1.0, 1.5], "900 K": [1.1, 1.1, 1.2, 1.7]}, "highest_power_factor_over_relaxation_time_1e10_W_per_m_K2_s": {"300 K": 7.4, "600 K": 25, "900 K": 46}, "doping_at_that_power_factor_per_cm3": {"300 K": 2e+20, "600 K": 1e+21, "900 K": 1e+21}, "seebeck_coefficient_at_that_power_factor_microvolt_per_K": {"300 K": -88, "600 K": -87, "900 K": -129}, "with_a_coefficient_of_at_least_100_microvolt_per_K": {"highest_power_factor_over_relaxation_time_1e10_W_per_m_K2_s": {"300 K": 7.3, "600 K": 25}, "doping_at_that_power_factor_per_cm3": {"300 K": 1e+20, "600 K": 7e+20}, "seebeck_coefficient_at_that_power_factor_microvolt_per_K": {"300 K": -100, "600 K": -100}}, "gap_of_these_bands_eV": 5.36}, "structure": {"cell": {"a": 8.411}, "sites": [["Mg", "8c", 0.1874, 0.1874, 0.1874], ["P", "12d", 0.25, 0.5, 0], ["N", "24g", 0.1451, 0.1451, 0.4256], ["Te", "2a", 0, 0, 0]], "relaxed_in": "r²SCAN", "starting_structure": "a guess, made by putting other elements into another crystal's structure, and relaxing or resizing it with learned potentials"}, "ground_state": {"method": "r²SCAN", "program": "dft", "energy_above_hull_meV_per_atom": 0, "magnetic_order": "none"}, "notes_on_the_results": {"notes": ["The bands have a gap of 5.36 eV, against a gap of 5.49 eV without spin–orbit coupling.", "Within 0.3 eV of their bottom, the conduction bands have minima at Γ (one valley) and at H (one valley, shared by 2 bands, 0.10 eV higher). Valleys with a barrier of under 15 meV between them count as one.", "The highest power factor is sought among the dopings of 10¹⁷ to 10²¹ per cm³ that give the coefficient the carriers' own sign, and leave the Fermi level within 0.5 eV of the gap. At 600 and 900 K it is still rising at one of those limits. At 300 and 600 K its coefficient is under 100 μV/K in size, so the carriers' own conduction of heat would leave a poor thermoelectric."]}, "run_times": {"this_property": ["r²SCAN+SOC single point with band energies, 3 runs (23 atoms, 32 k-points): from 16 s (bands at 10 k-points) to 36 s (bands at 45 k-points) on 16 vCPUs (AMD EPYC), summing to 69 s.", "BoltzTraP2, band interpolation and Boltzmann transport (23 atoms, 32 bands, 37 irreducible k-points): 6 s on 4 vCPUs (Intel Xeon).", "BoltzTraP2, band interpolation and search for valleys (23 atoms, 32 bands, 37 irreducible k-points): 2 s on 4 vCPUs (Intel Xeon).", "Together these used 19 vCPU-minutes."]}}